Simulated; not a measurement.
{"series": "Core levels of the products of the adsorption of HCl on the bare (100) faces of cubic nitrides and carbides", "what_changes": "the compound", "about": "These values are gathered from the members' own records, and the series may have further members that aren't given here. A pair of members is compared in the methods that have both. The methods disagree on it if two put it in opposite orders, each by more than any stated margin, and it's otherwise too close to tell if one is within that margin. Signs are counted likewise. A percentage is null where the mean size is within the margin. Agreement between methods doesn't show that they're right.", "quantities": [{"quantity": "Cl 2p3/2 binding energy from the Fermi level, in eV", "methods_and_checks": ["Plane-wave PAW DFT in VASP 6.6.1, as the difference of total energies with and without a core hole, corrected on a surface for the hole's periodic images. Each functional takes the same structure, which r²SCAN+rVV10 in our DFT code relaxed, mostly from a learned potential's proposal. Each element's binding energies are tied to one measured line, so the functionals' agreement on their size shows little, and it's their changes between members that test them. The runs have a frozen core, and on our test molecules r²SCAN's 2p shifts of Al, Si, P and S were on average 6 to 7% larger than all-electron PySCF's, by up to 0.6 eV, and some metals' were off by as large a share or more. A small shift whose initial- and final-state parts nearly cancel can be off by a larger one. A member with unlike atoms of an element gives the sort that its note names. Unless the quantity names an element, that atom can be of another element from one member to the next, as the one that binds comes first. Outside metals each face has its own zero, its vacuum level, so a change of binding energy between faces includes that of their potentials, and spectra wouldn't show it as it stands. Members can differ in their site and coverage, and their own records have the known errors."], "members": [{"member": "bare TiN(100)", "note": "2p3/2 of Cl, bonded to Ti of the surface; its sort is unchecked against measurements", "r²SCAN": 198.04, "RPBE": 198.03, "PBEsol": 197.99}, {"member": "bare cubic TaN(100), distorted", "note": "2p3/2 of Cl, bonded to Ta of the surface; its own record has a doubt; its sort is unchecked against measurements. Here the slab is probably too thin or too distorted, so Ta's lines may be off by 0.8 eV, which can be most of a shift, and others are less sure.", "r²SCAN": 198.43, "RPBE": 198.45, "PBEsol": 198.38}], "agreement": {"margin": 0.1, "all methods": {"on_each_member's_sign": {"agree": 2, "disagree": 0}, "on_each_pair's_order": {"agree": 1, "disagree": 0}}, "RPBE against r²SCAN": {"on_each_member's_sign": {"agree": 2, "disagree": 0}, "on_each_pair's_order": {"agree": 1, "disagree": 0}, "mean_difference": 0.005, "mean_absolute_difference_as_percent_of_the_mean_size": 0.0, "mean_absolute_difference_in_changes_between_members_as_percent_of_their_mean_size": 7.7}, "PBEsol against r²SCAN": {"on_each_member's_sign": {"agree": 2, "disagree": 0}, "on_each_pair's_order": {"agree": 1, "disagree": 0}, "mean_difference": -0.05, "mean_absolute_difference_as_percent_of_the_mean_size": 0.0, "mean_absolute_difference_in_changes_between_members_as_percent_of_their_mean_size": 0.0}}}, {"quantity": "shift from free HCl's Cl bonded to H, in eV", "methods_and_checks": ["Plane-wave PAW DFT in VASP 6.6.1, as the difference of total energies with and without a core hole, corrected on a surface for the hole's periodic images. Each functional takes the same structure, which r²SCAN+rVV10 in our DFT code relaxed, mostly from a learned potential's proposal. Each element's binding energies are tied to one measured line, so the functionals' agreement on their size shows little, and it's their changes between members that test them. The runs have a frozen core, and on our test molecules r²SCAN's 2p shifts of Al, Si, P and S were on average 6 to 7% larger than all-electron PySCF's, by up to 0.6 eV, and some metals' were off by as large a share or more. A small shift whose initial- and final-state parts nearly cancel can be off by a larger one. A member with unlike atoms of an element gives the sort that its note names. Unless the quantity names an element, that atom can be of another element from one member to the next, as the one that binds comes first. Outside metals each face has its own zero, its vacuum level, so a change of binding energy between faces includes that of their potentials, and spectra wouldn't show it as it stands. Members can differ in their site and coverage, and their own records have the known errors."], "members": [{"member": "bare TiN(100)", "note": "2p3/2 of Cl, bonded to Ti of the surface; counted from free HCl's Cl bonded to H; its sort is unchecked against measurements", "r²SCAN": -6.64, "RPBE": -6.73, "PBEsol": -6.5}, {"member": "bare cubic TaN(100), distorted", "note": "2p3/2 of Cl, bonded to Ta of the surface; counted from free HCl's Cl bonded to H; its own record has a doubt; its sort is unchecked against measurements. Here the slab is probably too thin or too distorted, so Ta's lines may be off by 0.8 eV, which can be most of a shift, and others are less sure.", "r²SCAN": -5.68, "RPBE": -5.76, "PBEsol": -5.52}], "agreement": {"margin": 0.1, "all methods": {"on_each_member's_sign": {"agree": 2, "disagree": 0}, "on_each_pair's_order": {"agree": 1, "disagree": 0}}, "RPBE against r²SCAN": {"on_each_member's_sign": {"agree": 2, "disagree": 0}, "on_each_pair's_order": {"agree": 1, "disagree": 0}, "mean_difference": -0.085, "mean_absolute_difference_as_percent_of_the_mean_size": 1.4, "mean_absolute_difference_in_changes_between_members_as_percent_of_their_mean_size": 1.0}, "PBEsol against r²SCAN": {"on_each_member's_sign": {"agree": 2, "disagree": 0}, "on_each_pair's_order": {"agree": 1, "disagree": 0}, "mean_difference": 0.15, "mean_absolute_difference_as_percent_of_the_mean_size": 2.4, "mean_absolute_difference_in_changes_between_members_as_percent_of_their_mean_size": 2.1}}}, {"quantity": "shift from the substrate's own line, of a surface atom that the species has changed, in eV", "methods_and_checks": ["Plane-wave PAW DFT in VASP 6.6.1, as the difference of total energies with and without a core hole, corrected on a surface for the hole's periodic images. Each functional takes the same structure, which r²SCAN+rVV10 in our DFT code relaxed, mostly from a learned potential's proposal. Each element's binding energies are tied to one measured line, so the functionals' agreement on their size shows little, and it's their changes between members that test them. The runs have a frozen core, and on our test molecules r²SCAN's 2p shifts of Al, Si, P and S were on average 6 to 7% larger than all-electron PySCF's, by up to 0.6 eV, and some metals' were off by as large a share or more. A small shift whose initial- and final-state parts nearly cancel can be off by a larger one. A member with unlike atoms of an element gives the sort that its note names. Unless the quantity names an element, that atom can be of another element from one member to the next, as the one that binds comes first. Outside metals each face has its own zero, its vacuum level, so a change of binding energy between faces includes that of their potentials, and spectra wouldn't show it as it stands. Members can differ in their site and coverage, and their own records have the known errors."], "members": [{"member": "bare TiN(100)", "note": "2p3/2 of surface Ti bonded to 5 N, and to Cl of the species; its sort is unchecked against measurements", "r²SCAN": 0.58, "RPBE": 0.49, "PBEsol": 0.48}, {"member": "bare cubic TaN(100), distorted", "note": "4f7/2 of surface Ta bonded to 5 N, and to Cl of the species; its own record has a doubt; its sort is unchecked against measurements. Here the slab is probably too thin or too distorted, so Ta's lines may be off by 0.8 eV, which can be most of a shift, and others are less sure.", "r²SCAN": 0.1, "RPBE": 0.04, "PBEsol": 0.02}], "agreement": {"margin": 0.1, "all methods": {"on_each_member's_sign": {"agree": 1, "disagree": 0, "too_close_to_tell": 1}, "on_each_pair's_order": {"agree": 1, "disagree": 0}}, "RPBE against r²SCAN": {"on_each_member's_sign": {"agree": 1, "disagree": 0, "too_close_to_tell": 1}, "on_each_pair's_order": {"agree": 1, "disagree": 0}, "mean_difference": -0.075, "mean_absolute_difference_as_percent_of_the_mean_size": 22.1, "mean_absolute_difference_in_changes_between_members_as_percent_of_their_mean_size": 6.2}, "PBEsol against r²SCAN": {"on_each_member's_sign": {"agree": 1, "disagree": 0, "too_close_to_tell": 1}, "on_each_pair's_order": {"agree": 1, "disagree": 0}, "mean_difference": -0.09, "mean_absolute_difference_as_percent_of_the_mean_size": 26.5, "mean_absolute_difference_in_changes_between_members_as_percent_of_their_mean_size": 4.2}}}]}